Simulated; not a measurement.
{"formula": "Sr3TeS2", "space_group": "Immm", "property": "point defect", "of": {"defect": "interstitial Sr"}, "method": {"name": "HSE06 supercell at one k-point, with the atoms held where r²SCAN+rVV10 left them after a search in PBEsol, and corrected for its size", "program": "VASP 6.6.1, with our DFT code for the band gap and the permittivities, and pydefect 0.10.1 for the correction"}, "notes": ["Charges from +2 to 0 were calculated, in a supercell of 48 atoms whose images lie 10.8 Å apart. There, at one mean-value k-point, away from Γ, VASP relaxed six defect structures with PBEsol, and then, with r²SCAN+rVV10, the best at each charge that the defect held. A relaxation stops, often at its first step in the second functional, once it is predicted to gain under 4 meV more in the first or 8 meV in the second, and that gain is counted. One that runs out of steps may have up to 50 meV left. The size correction (after Kumagai and Oba) uses a static permittivity of 10.6 to 14.2 by axis.", "Only its likeliest places were calculated, so a lower one may have been missed. Only the nearest neighbours are listed, so longer bonds may be left out.", "The remaining notes are on the crystal's structure and ground state.", "The gap in r²SCAN+rVV10 is typically 20 to 30% too narrow, by our tests.", "With spin–orbit coupling a gap in r²SCAN+rVV10 is usually too narrow, so it needn't be nearer the real one than the gap without."], "caution": "Some of these results are doubtful; see the notes after them.", "values": {"host_band_gap_eV": 2.65, "stable_charges": [2, 1, 0], "further_charges_may_be_stable": true, "transition_levels": [{"charges": "+2/+1", "above_valence_band_eV": 2.48, "below_conduction_band_eV": 0.16, "kind": "shallow donor"}, {"charges": "+1/0", "above_valence_band_eV": 2.61, "below_conduction_band_eV": 0.04, "kind": "shallow donor"}]}, "structure": {"cell": {"a": 4.384, "b": 6.296, "c": 13.246}, "sites": [["Sr", "2a", 0, 0, 0], ["Sr", "4i", 0, 0, 0.3176], ["Te", "2d", 0.5, 0, 0.5], ["S", "4j", 0.5, 0, 0.165]], "relaxed_in": "r²SCAN+rVV10", "starting_structure": "a calculated one from the Alexandria database"}, "ground_state": {"method": "r²SCAN+rVV10", "program": "our DFT code", "energy_above_hull_meV_per_atom": 55, "magnetic_order": "none"}, "notes_on_the_results": {"notes": ["VASP then ran HSE06 on two of the defect's structures and on the perfect cell, with the atoms held. Those are the states that were stable in r²SCAN or might become so, and the hybrid hasn't tested any other charge. The valence-band top is the perfect cell's highest level, moved by r²SCAN's step from its k-point to the true top, and the gap of 2.6 eV is HSE06's by our DFT code. These values leave out spin–orbit coupling, which narrows the ground state's gap by 0.10 eV.", "As the Fermi level rises through the gap, the defect's charge goes from +2 to +1, then 0. (+2/+1) is shallow: no deeper state of its electron was found, and a hydrogen-like model with a calculated band mass of 0.4 free-electron masses binds it by roughly 0.16 eV. (+1/0) is shallow: no deeper state of its electron was found, and a hydrogen-like model with a calculated band mass of 0.4 free-electron masses binds it by roughly 0.039 eV. No negative state was found to be stable in the gap.", "Counting from the valence-band top, the study from r²SCAN+rVV10's energies, in the same gap, has (+2/+1) shallow, about 0.16 eV from the conduction-band bottom by a hydrogen-like model; (+1/0) shallow, about 0.039 eV from the conduction-band bottom by a hydrogen-like model.", "At a charge of +2, it has 2 S at 2.68 Å, 2 Te at 3.12 Å and 2 Sr at 3.16 Å, and 2 Sr atoms have moved 0.8 Å away from it.", "In HSE06 some of the charge is in a band at a charge of +1, so that state is left out.", "No run was made at a negative charge, since the search stops where PBEsol shows no level of the defect's own for more electrons, so such a state isn't ruled out.", "These further numbers aren't settled. A state at a charge of +1 isn't counted, since some of the charge is in a band. If it is counted, then by HSE06's own states, at +2 and +1, (+2/+1) lies 0.39 eV below the conduction-band bottom. The energy of so spread an electron depends on the cell. At its one k-point, the perfect crystal's lowest empty level lies 0.20 eV above the conduction-band bottom, and the electron gains up to 0.09 eV by exchange with itself.", "A shallow level's depth isn't the hybrid's own, since the model takes its mass and permittivity from the study in r²SCAN. HSE06 often makes so wide a gap too narrow, by a few tenths of an eV or, in the widest, by over 2 eV, so levels may lie further from one edge or both than is given, and one just inside the true gap may be missed."], "on_the_method": {"known_error": "This sort of defect wasn't checked systematically, but donors' levels deeper than 0.1 eV were 0.3 eV from measured ones on average, and anion vacancies' 0.5 eV."}}, "run_times": {"this_property": ["Our DFT code, r²SCAN single point, 2 runs (6 atoms): 6 s (48 k-points) and 10 s (192 k-points) on 4 vCPUs (AMD EPYC).", "Our DFT code, r²SCAN single point with band energies, 3 runs (6 atoms): from 8 s (48 k-points, bands at 24 k-points) to 13 s (48 k-points, bands at 78 k-points) on 4 vCPUs, summing to 31 s.", "Our DFT code, HSE06 single point with band energies (6 atoms, 48 k-points, bands at 2 k-points): 45 s on 16 vCPUs (Intel Xeon).", "Our DFT code, r²SCAN DFPT Γ-point phonons, permittivity and Born charges with their ground state (6 atoms, 72 k-points, further k-points of its own for the field's response): 37 s on 16 vCPUs (Intel Xeon).", "pydefect, finite-size charge corrections, 7 runs: 2 to 3 s each on 4 vCPUs, summing to 16 s.", "Its runs, timed or not, include those on the perfect crystal, and the semilocal search for the defect's structures."]}}